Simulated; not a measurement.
{"formula": "BaIrAgIn2", "space_group": "P4/mmm", "property": "plasma frequency and Fermi velocity", "method": {"name": "r²SCAN", "program": "The DFT code and BoltzTraP2 26.3.1", "known_error": "In our tests on 28 metals, its plasma frequencies missed the measured ones by 13% in the median and were mostly too high, most of all in the magnets Fe and FeSn, at 1.7 and 2.6 times the measured."}, "notes": ["BoltzTraP2 interpolated the bands from 6327 irreducible k-points. The sums over the Fermi surface are at 300 K, without spin–orbit coupling. The plasma frequency is Drude's, unscreened. All electrons are taken to have one mean free path λ, which isn't calculated. Correlations that make electrons heavier are left out."], "values": {"plasma_frequency_eV": 2.76, "rms_fermi_velocity_1e5_m_per_s": 4.88, "resistivity_times_mean_free_path_1e-16_ohm_m2": 38.6, "lowest_plasma_frequency_eV": 2.31, "highest_plasma_frequency_eV": 2.96, "resistivity_times_mean_free_path_along_best_axis_1e-16_ohm_m2": 36.6, "resistivity_times_mean_free_path_along_worst_axis_1e-16_ohm_m2": 43.4}, "structure": {"cell": {"a": 5.091, "c": 5.424}, "sites": [["Ba", "1a", 0, 0, 0], ["Ir", "1d", 0.5, 0.5, 0.5], ["Ag", "1c", 0.5, 0.5, 0], ["In", "2e", 0, 0.5, 0.5]], "relaxed_in": "r²SCAN", "starting_structure": "a calculated one from the Alexandria database"}, "ground_state": {"method": "r²SCAN", "program": "dft", "energy_above_hull_meV_per_atom": 102, "magnetic_order": "none"}, "notes_on_the_results": {"notes": ["The plasma frequency is 2.96 eV in the ab plane and 2.31 along c, with a root mean square of 2.76. On their own k-mesh, these sums have 0.34 states per eV and atom at the Fermi level.", "The resistivity times λ is 36.6 × 10⁻¹⁶ Ω m² in the ab plane and 43.4 along c, with a harmonic mean of 38.6."]}, "run_times": {"this_property": ["r²SCAN single point with band energies, 2 runs (5 atoms, 320 k-points): 14 s (bands at 63 k-points) and 15 s (bands at 147 k-points) on 4 vCPUs (Intel Xeon).", "r²SCAN single point with band energies, 11 runs (5 atoms, 320 k-points): from 6 s (bands at 360 k-points) to 35 s (bands at 2,352 k-points) on 16 vCPUs (Intel Xeon), summing to 2.9 min.", "BoltzTraP2, band interpolation and Boltzmann transport, 5 runs (5 atoms, 2 bands): from 5 s (63 irreducible k-points) to 45 s (2,352 irreducible k-points) on 4 vCPUs (AMD EPYC), summing to 74 s.", "BoltzTraP2, band interpolation and Boltzmann transport (5 atoms, 2 bands, 6,327 irreducible k-points): 3.6 min on 32 vCPUs (AMD EPYC).", "Together these used 2.8 vCPU-hours."]}}